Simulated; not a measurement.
{"property": "XPS core-level shifts at a defect", "host": "zinc-blende AlAs", "formula": "AlAs", "space_group": "F-43m", "defect": "C on a site of As next to O on a site of As", "symbol": "C_As–O_As(0)", "charge": 0, "series": ["Core-level shifts of C in zinc-blende AlAs", "Core-level shifts of O in zinc-blende AlAs", "Core-level shifts of the host's atoms around a guest on a site of As next to O on a site of As in zinc-blende AlAs"], "method": "Every value is calculated by DFT, and not measured, in the plane-wave PAW program VASP 6.6.1. The cell has 216 sites, on a lattice from r²SCAN in our DFT code, with one mean-value k-point, a cutoff of 410 eV and the PAW files Al_GW, As_GW, C and O. The start is the lowest state of this charge in an earlier search of many sites, shapes and spins, in r²SCAN and HSE06. Its relaxation is in the meta-GGA r²SCAN, as a closed shell. That state's bonds, charges and core levels are used to choose at most three atoms, within 5.5 Å of the defect. On that structure, r²SCAN, the screened hybrid HSE06 and the GGA PBEsol give each one's binding energy as the difference of two total energies (ΔSCF), without and with a whole core hole. Its electron leaves the cell, the valence electrons relax, and the atoms and the other core electrons are held. The hole has no spin, and there is no spin–orbit coupling. Such an energy holds a constant of the PAW file, so only its shift is given, from a reference in the same supercell. Our own code aligns each cell with the perfect one by its far atoms' core levels, and takes out the potential of a charged defect's images, as Kumagai and Oba's point charges (Phys. Rev. B 89, 195205) in the crystal's calculated static permittivity. Bader charges are from critic2, with the smooth valence density summed in the whole density's basins, so they can differ from all-electron ones. The warm-ups start from neutral atoms' density, which in a charged cell draws a harmless warning from VASP's mixer (BRMIX).", "definitions": "A positive shift is to a higher binding energy. It's that between two peaks of one sample, with one Fermi level, in the limit of few defects. A defect that moves the Fermi level also moves all the peaks together, which isn't counted. A charged defect's own potential is counted, with no screening by free carriers or by a nearby defect of the other sign. The initial-state part is from the Kohn–Sham core level in the ground state, and the screening part is the rest, which is negative where the electrons screen the hole better than at the reference. The final state is the one that an SCF with a closed shell reached, and there are no satellites, widths or intensities. Few atoms lie beside a dilute defect, so a shift doesn't show that its peak could be seen. A small v is a vacancy.", "lab_check": "This method missed its lab check, whose mark was a mean miss of 25%. On 36 shifts of a host's atom with one or two known bonds changed, r²SCAN's mean miss was 0.63 eV, or 56% of the measured shifts' mean size (59% in HSE06 and 52% in PBEsol). Of the 34 that were measured at 0.3 eV or more, it gave 33 the right sign and 1 almost no shift, but it gave the smaller shift of Si–H in silicon the wrong sign. All are lines of O, C, Si, Ge or As, so no metal's line was checked, and none was measured at a lone defect in a bulk crystal. They are of the same bond at a surface, at an interface or in a film, where its strain, screening and charge differ. Our shift was too large in 13 of the 14 where our defect was charged (mostly O–H), and too small in 15 of the 22 where it was neutral. On 6 shifts between two forms of a guest, mostly in heavily doped or implanted samples, r²SCAN's mean miss was 2.55 eV (89%), with every sign right. Most of that miss is from two shifts in SiO₂ between forms of opposite charge, which it made about 2.5 times too large.", "known_error": "In our tests in r²SCAN, a cell about twice as large moved 35 shifts at 16 charged defects by a mean 0.02 eV (1.5% of their mean size) and at most 0.08, and 12 shifts at 6 neutral ones by a mean 0.04 eV (6%) and at most 0.15, at a deep defect in silicon. A cutoff of 600 eV with harder PAW files for the light elements moved 20 shifts by a mean 0.01 eV (0.7%). Like atoms' core levels in the perfect cells differ by up to 0.04 eV, and mostly by under 0.01, so a shift of under 0.1 eV means little. Searching 61 defects again, with three times the random moves, found a lower state at 7 of their 183 stable charges (4%).", "notes": ["With one k-point, atoms that should be alike beside a deep defect in silicon can differ in their places and shifts, and the most shifted of them is the one given. This host has shown the same error.", "In our tests on a few gas molecules, the frozen core of this PAW file for Al put two Al 2p shifts a mean 0.15 eV (12%) off all-electron ΔSCF's in PySCF."], "lines": [{"line": "C 1s", "atom": "C1", "which": "the defect's own C", "neighbours_in_r²SCAN": "4 Al at 1.94 to 2.03 Å", "Bader_charge_in_r²SCAN_e": -2.8, "against": "the line of C_As(-1) in the same crystal", "shift_eV": {"r²SCAN": 0.46, "HSE06": 0.45, "PBEsol": 0.41}, "agreement_between_methods": "The three methods agree on the sign. They span 0.05 eV, or 11% of their mean size.", "parts_in_r²SCAN_eV": {"initial_state": 0.45, "screening": 0.01}, "alignment_and_images_included_in_r²SCAN_eV": 0.2, "reference_sites_in_r²SCAN": [{"neighbours": "4 Al at 2.01 to 2.02 Å", "Bader_charge_e": -2.78}]}, {"line": "O 1s", "atom": "O2", "which": "the defect's own O", "neighbours_in_r²SCAN": "3 Al at 1.92 to 1.93 Å", "Bader_charge_in_r²SCAN_e": -1.73, "against": "the line of O_As(+1) in the same crystal", "shift_eV": {"r²SCAN": -0.28, "HSE06": -0.28, "PBEsol": -0.26}, "agreement_between_methods": "The three methods agree on the sign. They span 0.02 eV, or 7% of their mean size.", "parts_in_r²SCAN_eV": {"initial_state": -0.32, "screening": 0.04}, "alignment_and_images_included_in_r²SCAN_eV": -0.25, "reference_sites_in_r²SCAN": [{"neighbours": "3 Al at 1.93 Å", "Bader_charge_e": -1.73}]}, {"line": "Al 2p", "atom": "Al6", "which": "the Al whose bonds the defect changes most, or one of several such, which is on or near a site of its own, 1.9 Å from the nearest part of the defect", "neighbours_in_r²SCAN": "1 C at 1.94 Å and 2 As at 2.45 Å", "Bader_charge_in_r²SCAN_e": 2.0, "against": "the line of Al in the perfect crystal", "shift_eV": {"r²SCAN": 0.52, "HSE06": 0.59, "PBEsol": 0.48}, "agreement_between_methods": "The three methods agree on the sign. They span 0.11 eV, or 21% of their mean size.", "parts_in_r²SCAN_eV": {"initial_state": 0.4, "screening": 0.12}, "alignment_and_images_included_in_r²SCAN_eV": -0.05, "reference_sites_in_r²SCAN": [{"neighbours": "4 As at 2.46 Å", "Bader_charge_e": 1.99}]}], "structure_in_r²SCAN": {"shape": "One C lies on a 4-fold site of As, with 4 Al at 1.94 to 2.03 Å. One O lies 0.60 Å from a 4-fold site of As, with 3 Al at 1.92 to 1.93 Å. Those two atoms are 4.64 Å apart.", "largest_force_eV_per_Å": 0.03, "triplet_above_the_closed_shell_at_this_structure_and_k_point_eV": 1.82, "nearest_and_most_shifted_atoms": {"columns": "atom, x, y and z (Å from the defect's middle), Bader charge (e), and initial-state shift (eV; Al 2p, As 3d, C 1s and O 1s) from its own site in the perfect crystal, or for one of the defect's own atoms from its reference", "rows": ["C1 0.187 1.636 -1.636 -2.80 +0.45", "O2 -0.187 -1.636 1.636 -1.73 -0.32", "Al3 1.208 -2.563 2.564 +2.09 +0.78", "Al4 -1.121 -0.216 2.546 +2.08 +0.74", "Al5 -1.121 -2.546 0.216 +2.08 +0.74", "Al6 1.613 0.702 -0.701 +2.00 +0.40", "Al7 -0.983 0.400 -2.734 +2.06 -0.05", "Al8 -0.983 2.734 -0.399 +2.06 -0.05", "Al9 1.325 2.828 -2.828 +2.06 -0.09", "As10 -2.668 -4.106 1.324 -1.99 +0.01", "As11 -2.668 -1.324 4.107 -1.99 +0.01", "As12 0.106 -4.116 4.117 -1.99 +0.01", "As13 -2.453 1.434 1.205 -1.95 +0.05", "As14 -2.453 -1.204 -1.434 -1.95 +0.05", "As15 2.922 1.600 -4.345 -1.99 -0.08", "As16 2.922 4.345 -1.600 -1.99 -0.08", "As17 2.916 -1.194 -1.557 -2.00 +0.17", "As18 2.916 1.557 1.195 -2.00 +0.17", "Al19 -4.037 0.130 -0.129 +1.98 -0.15", "Al20 -4.068 2.975 -2.975 +1.99 -0.14"]}, "references": {"C_As(-1)": "One C lies on a 4-fold site of As, with 4 Al at 2.01 to 2.02 Å.", "O_As(+1)": "One O lies 0.59 Å from a 4-fold site of As, with 3 Al at 1.93 Å."}, "primitive_cell_Å": ["2.8394 -2.8394 0.0000", "-2.8394 0.0000 -2.8393", "2.8394 2.8394 0.0000"], "supercell_matrix": [[-3, -6, -3], [-3, 0, 3], [-3, 0, -3]], "nearest_image_Å": 17}, "run_times": ["r²SCAN relaxation in VASP, with core levels and a triplet's single point, 3 runs (216 atoms): 1,531 to 1,642 s each on 16 vCPUs (AMD EPYC).", "r²SCAN relaxation of the perfect cell in VASP, with core levels (216 atoms): 523 s on 16 vCPUs (AMD EPYC).", "r²SCAN single point in VASP, and its Bader charges in critic2, 4 runs (216 atoms): 444 to 745 s each on 16 vCPUs (AMD EPYC).", "r²SCAN single points without a core hole and with each, in VASP, from a semilocal warm-up, 5 runs (216 atoms): 763 to 1,614 s each on 16 vCPUs (AMD EPYC, Intel Xeon).", "HSE06 single point without a core hole, in VASP, from a semilocal warm-up, 4 runs (216 atoms): 1,238 to 2,268 s each on 16 vCPUs (AMD EPYC, Intel Xeon).", "HSE06 single point with a core hole, in VASP, from a semilocal warm-up, 7 runs (216 atoms): 1,483 to 2,755 s each on 16 vCPUs (AMD EPYC, Intel Xeon).", "PBEsol single points without a core hole and with each, in VASP, from a semilocal warm-up, 5 runs (216 atoms): 350 to 922 s each on 16 vCPUs (AMD EPYC, Intel Xeon).", "PBEsol single point without a core hole, in VASP, from a semilocal warm-up (216 atoms): 235 s on 16 vCPUs (AMD EPYC)."]}